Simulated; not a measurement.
{"formula": "CrRh2Ir5", "space_group": "I4/mmm", "property": "magnetocrystalline anisotropy and orbital moments", "method": {"name": "r²SCAN with spin–orbit coupling, in the projected form, by second variation, summed by tetrahedra", "program": "dft", "known_error": "On 20 ferromagnetic metals in our tests, given their measured structures and orders, it had the measured easy direction for 16 and the anisotropy constant within a factor of two for 10, but another order can reverse its sign. r²SCAN has no unique form for spins that can tilt. On 60 random magnets with small cells, in the DFT code but with smearing, older PAW data and coarser k-meshes, the spin–orbit part in its multicollinear form, which we trust less, differed from the projected form's by a median of 21%, and had the other sign for 6. In the projected form, second variation came within 10% of self-consistent runs for 56 of the 58 of those that had both."}, "notes": ["With so heavy an element, second variation can be a third off a self-consistent result.", "The anisotropy is for 0 K, and includes the dipolar energy. We haven't tested the orbital moments against measurements.", "An element's sites are numbered as they come in the structure.", "The remaining notes are on the crystal's structure and ground state.", "r²SCAN puts the magnetic metals Cr, Fe and Co too low in energy beside many of their compounds, so one that has been made can seem unstable, most of all where that element is among its competing phases.", "r²SCAN can give a metal moments that are too large, or that the real one lacks, and can choose the wrong order."], "structure": {"cell": {"a": 3.809, "c": 15.294}, "sites": [["Cr", "2a", 0, 0, 0], ["Rh", "4e", 0, 0, 0.2513], ["Ir", "2b", 0, 0, 0.5], ["Ir", "8g", 0, 0.5, 0.1233]], "relaxed_in": "r²SCAN", "starting_structure": "a calculated one from the Alexandria database"}, "values": {"anisotropy_constant_MJ_per_m3": -5.26, "anisotropy_energy_meV_per_magnetic_atom": -3.6, "easy_plane_at_right_angles_to": "c", "direction_is_clear_of_the_k_point_error": true, "spin_magnetisation_T": 0.08, "orbital_moments_μB": {"spins along c": {"Cr": 0.059, "Rh": 0.01, "Ir1": 0.081, "Ir2": 0.042}, "spins along a": {"Cr": 0.077, "Rh": 0.008, "Ir1": 0.069, "Ir2": 0.044}}}, "ground_state": {"method": "r²SCAN", "program": "dft", "energy_above_hull_meV_per_atom": 11, "magnetic_order": "ferromagnetic"}, "notes_on_the_results": {"notes": ["Spin–orbit coupling is added to the collinear state by second variation. In r²SCAN the spin moments within atomic spheres are Cr 2.27, Rh −0.25, Ir1 −0.23, Ir2 −0.20 μB.", "The spins lie in the plane at right angles to c. Along c they cost 3.64 meV per magnetic atom more, so K = −5.26 MJ/m³, to within about 0.26 from the k-points and how they are summed.", "In meV per magnetic atom, the energy along a less that along c is made of −3.27 from spin–orbit coupling in second variation with smearing, −0.36 from removing the smearing and −0.02 from the dipolar fields between the atoms (without a sample's shape). Half the change in each element's spin–orbit energy is Cr −0.05, Rh +0.45, Ir −2.37. That splits what two elements cause together equally between them, and would add up to the first part if second order were exact. Here the shares add up to −1.97, which is far from it, so they are at best a rough guide to which element causes the anisotropy.", "Orbital moments are means over a site's atoms, projected on orthogonalised (Löwdin) atomic orbitals, in second variation, and positive where parallel to the atom's spin.", "The anisotropy field 2|K|/M would be 156.1 T, but no field, magnetic hardness or energy product is given as a value where μ₀M is under 0.2 T.", "The dipolar part is summed over the spin density of the run without spin–orbit coupling. It leaves out each atom's field on itself, taking an atom to be all the points that lie nearest to it.", "In its projected form, r²SCAN sees the spin density only along the direction that is being tested, so a tilt of the spins away from that direction has no exchange field.", "The finest k-mesh has 13,824 points. The directions' energies are summed on it by tetrahedra, which have no smearing but converge more slowly with the k-mesh. The density, the spin and orbital moments and the elements' shares have a Gaussian smearing of 0.1 eV. The PAW data and the cutoff, of 627 eV, are the defaults of the DFT code."]}, "run_times": {"this_property": ["r²SCAN single point (8 atoms, 512 k-points, spin-polarised): 65 s on 4 vCPUs (Intel Xeon).", "NumPy and SciPy, dipolar sum over the spin density: 9 s on 4 vCPUs (Intel Xeon).", "r²SCAN single point with force-theorem magnetic anisotropy, continued from the converged state, 3 runs (8 atoms, 512 k-points, spin-polarised): from 2.6 min to 23 min (13,824-point k-mesh for the non-self-consistent bands) on 4 vCPUs (Intel Xeon), summing to 35 min.", "Together these used 2.4 vCPU-hours."]}}